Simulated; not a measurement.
{"formula": "BaLaCoNbO6", "space_group": "P1", "property": "Bader charges", "method": {"name": "r²SCAN+U (U = 2.3 eV on Co), with Bader's analysis of the density", "program": "our DFT code", "known_error": "In our tests on over 100 crystals, our DFT code's and VASP's mean charges of an element differed by 0.01 e in the median, and by about 0.3 e at most, in perchlorates, where our DFT code's match a calculation with all the electrons."}, "notes": ["A Bader charge is not an oxidation state: in a salt it's usually smaller, and in an alloy it also counts how the atoms share the space.", "Our own script averages the atoms' charges, and gives any maximum of the density on a bond between two like atoms of a non-metal or metalloid to those atoms.", "The remaining notes are on the crystal's structure and ground state.", "In our tests on oxides, the gap in r²SCAN with a U missed measured ones by 0.5 eV on average, and was about as often too wide as too narrow.", "r²SCAN+U can choose the wrong magnetic order, or give one to a crystal that really has none."], "values": {"mean_charges_e": {"Ba": 1.57, "La": 2.17, "Co": 1.42, "Nb": 2.8, "O": -1.33}, "mean_basin_volumes_Å3": {"Ba": 20.7, "La": 18.5, "Co": 9.0, "Nb": 8.8, "O": 12.6}}, "structure": {"cell": {"a": 5.691, "b": 5.704, "c": 5.729, "alpha": 119.77, "beta": 119.71, "gamma": 90.15}, "sites": [["Ba", "1a", 0, 0, 0], ["La", "1a", 0.4925, 0.5171, 0.0044], ["Co", "1a", 0.2523, 0.7521, 0.5028], ["Nb", "1a", 0.7529, 0.2512, 0.5019], ["O", "1a", 0.0313, 0.4478, 0.496], ["O", "1a", 0.032, 0.505, 0.988], ["O", "1a", 0.4921, 0.97, 0.0157], ["O", "1a", 0.498, 0.0973, 0.5784], ["O", "1a", 0.5379, 0.5172, 0.4672], ["O", "1a", 0.9293, 0.9413, 0.4674]], "relaxed_in": "r²SCAN+U (U = 2.3 eV on Co)", "starting_structure": "a calculated one from the Alexandria database"}, "ground_state": {"method": "r²SCAN+U", "program": "our DFT code", "energy_above_hull_meV_per_atom": 26, "magnetic_order": "antiferromagnetic"}, "run_times": {"this_property": ["Our DFT code, r²SCAN+U single point with Bader charges (20 atoms, 180 k-points, spin-polarised): 91 s on 16 vCPUs (AMD EPYC)."]}}